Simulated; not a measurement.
{"formula": "AsSeCl", "space_group": "P2_1/c", "property": "spin–orbit splittings at the band edges", "method": {"name": "r²SCAN with spin–orbit coupling", "program": "dft", "known_error": "In our tests on 11 semiconductors with no atom heavier than tellurium, r²SCAN's split-off energies were typically 5% under the measured ones (in Carrier and Wei, arXiv:cond-mat/0403409), while its gaps are usually too narrow, and its spin splittings have had only one test against measurement (Sakano et al., arXiv:1205.3005)."}, "notes": ["The bands, and so the gap, were made self-consistent with spin–orbit coupling, with no atom moved.", "The crystal has an inversion, which with time reversal keeps every level twofold, so no band's spins are split.", "Coordinates of k are in the reciprocal axes of the conventional cell.", "The remaining notes are on the crystal's structure and ground state.", "The gap in r²SCAN+rVV10 is typically 20 to 30% too narrow, by our tests."], "caution": "The crystal's structure or ground state is in some doubt; see the notes after the results.", "values": {"r²SCAN_gap_without_the_coupling_eV": 1.46, "r²SCAN_gap_with_the_coupling_eV": 1.45, "valence_top_at": "near k = (0, 0.15, 0)", "conduction_bottom_at": "zone-boundary point k = (0.5, 0, −1)", "valence_spin_splitting_meV": 0, "valence_spin_splitting_coefficient_α_eV_Å": 0, "conduction_spin_splitting_meV": 0, "conduction_spin_splitting_coefficient_α_eV_Å": 0}, "structure": {"cell": {"a": 8.346, "b": 4.036, "c": 12.737, "beta": 133.5}, "sites": [["As", "4e", 0.0158, 0.3434, 0.3748], ["Se", "4e", 0.2339, 0.0579, 0.8173], ["Cl", "4e", 0.2892, 0.49, 0.0689]], "relaxed_in": "r²SCAN+rVV10", "starting_structure": "a calculated one, made by putting other elements into a structure from the Materials Project or the Crystallography Open Database and relaxing it with the learned potential PET-OMat"}, "ground_state": {"method": "r²SCAN+rVV10", "program": "dft", "energy_above_hull_meV_per_atom": 17, "magnetic_order": "none"}, "notes_on_the_results": {"notes": ["Without the coupling, neither edge is a threefold level that lies clear of the other bands, so no split-off energy is given.", "The remaining notes are on the crystal's structure and ground state.", "The crystal's relaxation moved far from the starting structure.", "Learned potentials relaxed some other structures of this formula and put them higher, and DFT didn't calculate them, so one may still be lower."]}, "run_times": {"this_property": ["r²SCAN single point, 2 runs (12 atoms): 13 s (36 k-points) and 26 s (126 k-points) on 4 vCPUs (Intel Xeon).", "r²SCAN single point with band energies (12 atoms, 36 k-points, bands at 94 k-points): 13 s on 16 vCPUs (AMD EPYC).", "r²SCAN single point with band energies (12 atoms, 36 k-points, bands at 40 k-points): 15 s on 4 vCPUs (Intel Xeon).", "r²SCAN+SOC single point with band energies (12 atoms, 36 k-points, with a search for the band edges over many further k-points): 14 s on 16 vCPUs (Intel Xeon).", "Together these used 11 vCPU-minutes."]}}